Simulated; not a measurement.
{"formula": "Cs3SbCl7", "space_group": "P4/mbm", "property": "relaxed structure and formation energy", "method": {"name": "r²SCAN+rVV10", "program": "dft"}, "notes": ["A learned potential took the relaxation's first steps, and DFT finished it. No distortion of lower symmetry was looked for, except any that an order of spins or orbitals brings, so the crystal may be unstable against one.", "The values with spin–orbit coupling rest on a further run, with no atom moved and the spins started along c. All the others leave it out.", "The hull is built from a list of measured and predicted phases of these elements, in the same method. Most of those were relaxed by a learned potential and then loosely by DFT, which in a few left the potential's cell as it was.", "A label such as Cs1 counts that element's sites, in the structure's order.", "The formation energy is relative to bcc Cs, rhombohedral Sb and Cl₂ molecules.", "Our list of phases has no other structure of this formula, so none was compared.", "Its gap is called direct or indirect in the zone of the magnetic cell, which is twice as large as the crystal's primitive cell and folds its bands.", "r²SCAN+rVV10 can choose the wrong magnetic order, or give one to a crystal that really has none."], "caution": "Some of these results are doubtful; see the notes after them.", "values": {"formation_energy_eV_per_atom": -1.771, "energy_above_hull_meV_per_atom": 45, "cohesive_energy_eV_per_atom": 3.07, "band_gap_eV": 0.39, "gap_is_direct": false, "least_direct_gap_eV": 0.42, "density_g_per_cm3": 3.44, "volume_Å3_per_atom": 33.78, "magnetic_order": "antiferromagnetic", "kind_of_order_is_decided_in_this_method": true, "net_moment_μB_per_formula_unit": 0.0, "formation_energy_with_spin_orbit_eV_per_atom": -1.768, "band_gap_with_spin_orbit_eV": 0.39, "dimensions_of_bonding": 3, "is_polar": false, "nearest_neighbours_Å": {"Sb–Cl": 2.5, "Cs–Cl": 3.41}, "neighbours": {"Cs1": "6 Cl (2 at 3.65 and 4 at 3.72 Å) [CsCl₆ octahedron; 8 more Cl at 4.39 Å]", "Cs2": "10 Cl at 3.41 to 3.72 Å", "Sb": "6 Cl (2 at 2.50 and 4 at 2.51 Å) [SbCl₆ octahedron]", "Cl1": "6 Cs (2 at 3.65 and 4 at 3.72 Å)", "Cl2": "1 Sb at 2.50 Å and 4 Cs (2 at 3.65 and 2 at 3.72 Å)", "Cl3": "1 Sb at 2.51 Å and 3 Cs (1 at 3.41 and 2 at 3.57 Å)"}, "lowest_mixture_of_other_formulas": [{"formula": "Cs2SbCl6", "space_group": "I4_1/amd", "share_of_atoms": 0.818, "formation_energy_eV_per_atom": -1.7, "structure_is_from": "the Materials Project"}, {"formula": "CsCl", "space_group": "Pm-3m", "share_of_atoms": 0.182, "formation_energy_eV_per_atom": -2.341, "structure_is_from": "the Materials Project"}], "energy_above_that_mixture_meV_per_atom": 45}, "structure": {"cell": {"a": 10.089, "c": 7.3}, "sites": [["Cs", "2a", 0, 0, 0], ["Cs", "4h", 0.1764, 0.6764, 0.5], ["Sb", "2d", 0, 0.5, 0], ["Cl", "2b", 0, 0, 0.5], ["Cl", "4g", 0.1753, 0.6753, 0], ["Cl", "8k", 0.3776, 0.8776, 0.2479]], "relaxed_in": "r²SCAN+rVV10", "before_relaxation": {"source": "a calculated one from the Alexandria database", "space_group": "P4/mbm", "cell": {"a": 10.503, "c": 7.422}, "sites": [["Cs", "2a", 0, 0, 0], ["Cs", "4h", 0.1783, 0.6783, 0.5], ["Sb", "2d", 0, 0.5, 0], ["Cl", "2b", 0, 0, 0.5], ["Cl", "4g", 0.171, 0.671, 0], ["Cl", "8k", 0.382, 0.882, 0.2477]]}}, "notes_on_the_results": {"notes": ["The relaxed crystal is itself among the listed phases, one from Alexandria.", "In r²SCAN+rVV10, a gap as narrow as this crystal's is often half the real one, or less.", "By the formula's charges, its Sb has a partly filled s shell, so in the real crystal those ions may split into two valences, and have no moments. In our tests the lowest forms of BaBiO₃, SrBiO₃ and BiO₂ had two Bi sites and no moments."], "on_the_method": {"known_error": "On compounds with a large volume per atom in our tests, it missed measured formation enthalpies by 0.06 eV per atom and volumes by 1.7% on average. Its competing phases and elements may have used any of our builds. Put on one zero, their energies agreed within 0.13 meV per atom in nine of ten, but about one magnetic run in fifty ended in another state."}}, "run_times": {"relaxation_and_ground_state": ["The learned potential PET-MAD, first guess at the structure, which DFT may not use (22 atoms): 14 s on 4 vCPUs (AMD EPYC).", "r²SCAN+rVV10 single point, 3 runs (22 atoms, 16 k-points): from 21 s (light settings) to 36 s (spin-polarised) on 4 vCPUs (Intel Xeon), summing to 92 s.", "r²SCAN+rVV10 single point, 8 runs (spin-polarised): from 8 s (22 atoms, 16 k-points, light settings) to 35 s (44 atoms, 36 k-points) on 16 vCPUs, summing to 2.4 min.", "r²SCAN+rVV10 relaxation (22 atoms, 24 k-points, spin-polarised, 5 steps): 19 s on 16 vCPUs (Intel Xeon).", "r²SCAN+rVV10 single point with band energies, 3 runs (44 atoms, spin-polarised): from 38 s (8 k-points, bands at 10 k-points) to 2.1 min (36 k-points, bands at 25 k-points) on 16 vCPUs, summing to 4.4 min.", "r²SCAN+rVV10+SOC single point with band energies (44 atoms, 8 k-points, bands at 10 k-points): 3.1 min on 16 vCPUs (Intel Xeon).", "Together these used 2.9 vCPU-hours."]}}